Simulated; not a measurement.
{"formula": "La5Ge4", "space_group": "Pnma", "property": "magnetic ground state among collinear orders", "method": {"name": "r²SCAN", "program": "our DFT code", "known_error": "On metals with no moment on V to Ni or in an f shell in our tests, it told rightly whether a magnet has a net moment or is an antiferromagnet in 4 of 7, gave moments to 7 of 18 that have no magnetic order, and made weak magnets' moments several times too large. Its competing phases and elements may have used any of our builds. Put on one zero, their energies agreed within 0.13 meV per atom in nine of ten, but about one magnetic run in fifty ended in another state."}, "notes": ["The moments are spins alone, and a site's is that within a sphere whose radius is about 0.4 of its atom's shortest bond.", "A label such as La1 counts that element's sites, in the structure's order.", "The polarisation is averaged over about 0.1 eV.", "r²SCAN can give a metal moments that are too large, or that the real one lacks, and can choose the wrong order."], "caution": "Some of these results are doubtful; see the notes after them.", "values": {"magnetic_order": "ferromagnetic", "kind_of_order_is_decided_in_this_method": false, "net_moment_μB_per_formula_unit": 0.9, "magnetisation_T": 0.04, "site_moments_μB": {"La1": 0.13, "La2": 0.05, "La3": 0.05}, "list_of_orders": [{"order": "parallel spins", "energy_meV_per_magnetic_atom": 0}, {"order": "no moments", "energy_meV_per_magnetic_atom": 31}]}, "structure": {"cell": {"a": 8.146, "b": 15.552, "c": 8.233}, "sites": [["La", "4c", 0.2247, 0.25, 0.0023], ["La", "8d", 0.0385, 0.1043, 0.6767], ["La", "8d", 0.1075, 0.612, 0.839], ["Ge", "4c", 0.1025, 0.25, 0.3925], ["Ge", "4c", 0.3325, 0.25, 0.6263], ["Ge", "8d", 0.2316, 0.0468, 0.0247]], "relaxed_in": "r²SCAN", "starting_structure": "a measured one from the Crystallography Open Database"}, "ground_state": {"method": "r²SCAN", "program": "our DFT code", "energy_above_hull_meV_per_atom": 13}, "notes_on_the_results": {"notes": ["By their coarse meshes of k-points, the list's energies can be several meV off.", "An estimate puts this formula's other structure higher. It rests on a stored DFT result in VASP's r²SCAN, shifted by a fit to the scale of our DFT code's r²SCAN. Only the shift depends on a structure that a learned potential relaxed.", "The magnetic order is undecided, since a rougher run with opposed spins, which are slight within the atomic spheres, ended near or below parallel spins and wasn't followed up. The values are for the lowest of the other states.", "No state is clearly lower than this one, of those found from seven collinear starts. The list's distances and energies, per magnetic atom, are from rougher runs with fewer k-points, on the structure relaxed from parallel spins. With the two compared states relaxed and with the full k-points, the best other state lies 27 meV per magnetic atom higher. Most of the moment lies outside the spheres of the atoms that count as magnetic, so these energies aren't couplings between those atoms' spins. One rougher run, whose opposed spins are slight within the atomic spheres, ended 3.5 meV per magnetic atom above parallel spins, and isn't counted among the other states. So parallel spins may lead by less or not at all. The atoms that count as magnetic here are 1/5 of the La.", "The minority spin has a gap of 0.17 eV, with the Fermi level within 0.05 eV of its upper edge."]}}